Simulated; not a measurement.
{"series": "added I, on bare Rh(100)", "what_changes": "the coverage", "about": "These values are gathered from the members' own records, and the series may have further members that aren't given here. A pair of members is compared in the methods that have both. The methods disagree on it if two put it in opposite orders, each by more than any stated margin, and it's otherwise too close to tell if one is within that margin. Signs are counted likewise. A percentage is null where the mean size is within the margin. Agreement between methods doesn't show that they're right.", "quantities": [{"quantity": "the mean energy of 1/2 I₂(g) → I(surface), in eV", "methods_and_checks": ["r²SCAN+rVV10, on the lowest structures that a search on learned potentials and DFT's relaxations found. A mean or a change counts from the starting surface. RPBE and rev-vdW-DF2 are single points on the r²SCAN+rVV10 structures and lattice, and of those only rev-vdW-DF2 has dispersion. The cell keeps the untreated lattice, so a modified layer can be strained. Energies have no zero-point, thermal or spin–orbit terms, and none is a barrier. Against measurements, r²SCAN+rVV10 overbound atoms on metals by a mean 12% of their bonds (28% for halogens), where RPBE erred by 5%, and its shifts of levels were off by 38%. Both missed our marks."], "members": [{"member": "0.9 per nm², or 1/16 for each (1×1) cell of the unreconstructed face", "note": "The added atoms lie on the surface, and break none of its back bonds. Its own record lists a doubt.", "r²SCAN+rVV10": -3.06, "RPBE": -2.02, "rev-vdW-DF2": -2.71}, {"member": "3.5 per nm², or 1/4 for each (1×1) cell of the unreconstructed face", "note": "The added atoms lie on the surface, and break none of its back bonds. Its own record lists a doubt.", "r²SCAN+rVV10": -3.0, "RPBE": -1.96, "rev-vdW-DF2": -2.65}, {"member": "7.0 per nm², or 1/2 for each (1×1) cell of the unreconstructed face", "note": "The added atoms lie on the surface, and break none of its back bonds. Its own record lists a doubt.", "r²SCAN+rVV10": -2.4, "RPBE": -1.34, "rev-vdW-DF2": -2.08}, {"member": "10.5 per nm², or 3/4 for each (1×1) cell of the unreconstructed face", "note": "Back bonds broken in the cell: 8. Added atoms that lie beneath a neighbour: 1. Atoms other than H, N, O, S and halogens that lie over 1.2 Å from the starting places that they best match: 1 Rh (up to 4.7 Å; 1 lifted by over 1.5 Å, and at most 4.3). Its own record lists a doubt.", "r²SCAN+rVV10": -1.81, "RPBE": -0.94, "rev-vdW-DF2": -1.57}, {"member": "13.9 per nm², or 1 for each (1×1) cell of the unreconstructed face", "note": "Back bonds broken in the cell: 16. Added atoms that lie beneath a neighbour: 2. Atoms other than H, N, O, S and halogens that lie over 1.2 Å from the starting places that they best match: 2 Rh (up to 4.6 Å; 2 lifted by over 1.5 Å, and at most 4.2). Its own record lists a doubt.", "r²SCAN+rVV10": -1.46, "RPBE": -0.65, "rev-vdW-DF2": -1.27}], "agreement": {"margin": 0.03, "all methods": {"on_each_member's_sign": {"agree": 5, "disagree": 0}, "on_each_pair's_order": {"agree": 10, "disagree": 0}}, "RPBE against r²SCAN+rVV10": {"on_each_member's_sign": {"agree": 5, "disagree": 0}, "on_each_pair's_order": {"agree": 10, "disagree": 0}, "mean_difference": 0.964, "mean_absolute_difference_as_percent_of_the_mean_size": 41.1, "mean_absolute_difference_in_changes_between_members_as_percent_of_their_mean_size": 15.3}, "rev-vdW-DF2 against r²SCAN+rVV10": {"on_each_member's_sign": {"agree": 5, "disagree": 0}, "on_each_pair's_order": {"agree": 10, "disagree": 0}, "mean_difference": 0.29, "mean_absolute_difference_as_percent_of_the_mean_size": 12.4, "mean_absolute_difference_in_changes_between_members_as_percent_of_their_mean_size": 9.8}}}, {"quantity": "the change of the work function, in eV", "methods_and_checks": [{"for": ["0.9 per nm², or 1/16 for each (1×1) cell of the unreconstructed face", "3.5 per nm², or 1/4 for each (1×1) cell of the unreconstructed face", "7.0 per nm², or 1/2 for each (1×1) cell of the unreconstructed face"], "about": "r²SCAN+rVV10, on the lowest structures that a search on learned potentials and DFT's relaxations found. A mean or a change counts from the starting surface. RPBE and rev-vdW-DF2 are single points on the r²SCAN+rVV10 structures and lattice, and of those only rev-vdW-DF2 has dispersion. The cell keeps the untreated lattice, so a modified layer can be strained. Energies have no zero-point, thermal or spin–orbit terms, and none is a barrier. Against measurements, r²SCAN+rVV10 overbound atoms on metals by a mean 12% of their bonds (28% for halogens), where RPBE erred by 5%, and its shifts of levels were off by 38%. Both missed our marks."}, {"for": ["10.5 per nm², or 3/4 for each (1×1) cell of the unreconstructed face", "13.9 per nm², or 1 for each (1×1) cell of the unreconstructed face"], "about": "r²SCAN+rVV10, on the lowest structures that a search on learned potentials and DFT's relaxations found. A mean or a change counts from the starting surface. RPBE and rev-vdW-DF2 are single points on the r²SCAN+rVV10 structures and lattice, and of those only rev-vdW-DF2 has dispersion. The cell keeps the untreated lattice, so a modified layer can be strained. Energies have no zero-point, thermal or spin–orbit terms, and none is a barrier. Against measurements, r²SCAN+rVV10 overbound atoms on metals by a mean 12% of their bonds (28% for halogens), where RPBE erred by 5%, and its shifts of levels were off by 38%. Both missed our marks. A rebuilt layer's shift of levels depends on the structure that its search ended in, which all the methods share. In 76 such layers a second search moved it by a mean 22% (0.24 eV) in r²SCAN+rVV10, and by up to 2 eV, with a change of sign. It moved 78 plain overlayers' shifts by a mean 4%, and seven of those by 0.05 to 0.5 eV."}], "members": [{"member": "0.9 per nm², or 1/16 for each (1×1) cell of the unreconstructed face", "note": "Its own record lists a doubt.", "r²SCAN+rVV10": -0.27, "RPBE": -0.27, "rev-vdW-DF2": -0.31}, {"member": "3.5 per nm², or 1/4 for each (1×1) cell of the unreconstructed face", "note": "Its own record lists a doubt.", "r²SCAN+rVV10": -0.92, "RPBE": -0.89, "rev-vdW-DF2": -1.03}, {"member": "7.0 per nm², or 1/2 for each (1×1) cell of the unreconstructed face", "note": "Its own record lists a doubt.", "r²SCAN+rVV10": -1.37, "RPBE": -1.32, "rev-vdW-DF2": -1.45}, {"member": "10.5 per nm², or 3/4 for each (1×1) cell of the unreconstructed face", "note": "Its own record lists a doubt.", "r²SCAN+rVV10": 0.5, "RPBE": 0.45, "rev-vdW-DF2": 0.25}, {"member": "13.9 per nm², or 1 for each (1×1) cell of the unreconstructed face", "note": "Its own record lists a doubt.", "r²SCAN+rVV10": 0.78, "RPBE": 0.71, "rev-vdW-DF2": 0.51}], "agreement": {"margin": 0.03, "all methods": {"on_each_member's_sign": {"agree": 5, "disagree": 0}, "on_each_pair's_order": {"agree": 10, "disagree": 0}}, "RPBE against r²SCAN+rVV10": {"on_each_member's_sign": {"agree": 5, "disagree": 0}, "on_each_pair's_order": {"agree": 10, "disagree": 0}, "mean_difference": -0.008, "mean_absolute_difference_as_percent_of_the_mean_size": 5.2, "mean_absolute_difference_in_changes_between_members_as_percent_of_their_mean_size": 5.6}, "rev-vdW-DF2 against r²SCAN+rVV10": {"on_each_member's_sign": {"agree": 5, "disagree": 0}, "on_each_pair's_order": {"agree": 10, "disagree": 0}, "mean_difference": -0.15, "mean_absolute_difference_as_percent_of_the_mean_size": 19.5, "mean_absolute_difference_in_changes_between_members_as_percent_of_their_mean_size": 11.0}}}, {"quantity": "the energy to take off Rh(g), in eV", "methods_and_checks": ["r²SCAN+rVV10. Each value is one local removal from the lowest structure that a search found, with ligands from within 5 Å. What stays behind was only relaxed, so a value is an upper bound, and can jump by several eV between members with the atom that was within reach and how well its hole heals. All the methods share those structures, so their agreement doesn't make such a jump a trend in etching. None has been checked against a measurement. RPBE and rev-vdW-DF2 are single points on the r²SCAN+rVV10 structures and lattice, and of those only rev-vdW-DF2 has dispersion. The cell keeps the untreated lattice, so a modified layer can be strained. Energies have no zero-point, thermal or spin–orbit terms, and none is a barrier."], "members": [{"member": "0.9 per nm², or 1/16 for each (1×1) cell of the unreconstructed face", "note": "Bonds cut: 8 Rh–Rh and 1 Rh–I. Its own record lists a doubt.", "r²SCAN+rVV10": 6.52, "RPBE": 5.48, "rev-vdW-DF2": 6.81}, {"member": "3.5 per nm², or 1/4 for each (1×1) cell of the unreconstructed face", "note": "Bonds cut: 8 Rh–Rh and 1 Rh–I. Its own record lists a doubt.", "r²SCAN+rVV10": 6.46, "RPBE": 5.37, "rev-vdW-DF2": 6.74}, {"member": "7.0 per nm², or 1/2 for each (1×1) cell of the unreconstructed face", "note": "Bonds cut: 8 Rh–Rh and 2 Rh–I. Its own record lists a doubt.", "r²SCAN+rVV10": 6.0, "RPBE": 4.97, "rev-vdW-DF2": 6.29}], "agreement": {"margin": 0.03, "all methods": {"on_each_member's_sign": {"agree": 3, "disagree": 0}, "on_each_pair's_order": {"agree": 3, "disagree": 0}}, "RPBE against r²SCAN+rVV10": {"on_each_member's_sign": {"agree": 3, "disagree": 0}, "on_each_pair's_order": {"agree": 3, "disagree": 0}, "mean_difference": -1.05, "mean_absolute_difference_as_percent_of_the_mean_size": 16.6, "mean_absolute_difference_in_changes_between_members_as_percent_of_their_mean_size": 11.5}, "rev-vdW-DF2 against r²SCAN+rVV10": {"on_each_member's_sign": {"agree": 3, "disagree": 0}, "on_each_pair's_order": {"agree": 3, "disagree": 0}, "mean_difference": 0.287, "mean_absolute_difference_as_percent_of_the_mean_size": 4.5, "mean_absolute_difference_in_changes_between_members_as_percent_of_their_mean_size": 1.9}}}, {"quantity": "the energy to take off RhI₃(g), in eV", "methods_and_checks": ["r²SCAN+rVV10. Each value is one local removal from the lowest structure that a search found, with ligands from within 5 Å. What stays behind was only relaxed, so a value is an upper bound, and can jump by several eV between members with the atom that was within reach and how well its hole heals. All the methods share those structures, so their agreement doesn't make such a jump a trend in etching. None has been checked against a measurement. RPBE and rev-vdW-DF2 are single points on the r²SCAN+rVV10 structures and lattice, and of those only rev-vdW-DF2 has dispersion. The cell keeps the untreated lattice, so a modified layer can be strained. Energies have no zero-point, thermal or spin–orbit terms, and none is a barrier."], "members": [{"member": "3.5 per nm², or 1/4 for each (1×1) cell of the unreconstructed face", "note": "Bonds cut: 8 Rh–Rh and 11 Rh–I. It had 1 of its 3 ligands, and took 2 from other atoms. Its own record lists a doubt.", "r²SCAN+rVV10": 10.63, "RPBE": 6.96, "rev-vdW-DF2": 9.65}, {"member": "7.0 per nm², or 1/2 for each (1×1) cell of the unreconstructed face", "note": "Bonds cut: 8 Rh–Rh and 10 Rh–I. It had 2 of its 3 ligands, and took 1 from other atoms. Its own record lists a doubt.", "r²SCAN+rVV10": 7.09, "RPBE": 3.23, "rev-vdW-DF2": 6.34}], "agreement": {"margin": 0.03, "all methods": {"on_each_member's_sign": {"agree": 2, "disagree": 0}, "on_each_pair's_order": {"agree": 1, "disagree": 0}}, "RPBE against r²SCAN+rVV10": {"on_each_member's_sign": {"agree": 2, "disagree": 0}, "on_each_pair's_order": {"agree": 1, "disagree": 0}, "mean_difference": -3.77, "mean_absolute_difference_as_percent_of_the_mean_size": 42.5, "mean_absolute_difference_in_changes_between_members_as_percent_of_their_mean_size": 5.4}, "rev-vdW-DF2 against r²SCAN+rVV10": {"on_each_member's_sign": {"agree": 2, "disagree": 0}, "on_each_pair's_order": {"agree": 1, "disagree": 0}, "mean_difference": -0.865, "mean_absolute_difference_as_percent_of_the_mean_size": 9.8, "mean_absolute_difference_in_changes_between_members_as_percent_of_their_mean_size": 6.5}}}, {"quantity": "the energy to take off RhI₄(g), in eV", "methods_and_checks": ["r²SCAN+rVV10. Each value is one local removal from the lowest structure that a search found, with ligands from within 5 Å. What stays behind was only relaxed, so a value is an upper bound, and can jump by several eV between members with the atom that was within reach and how well its hole heals. All the methods share those structures, so their agreement doesn't make such a jump a trend in etching. None has been checked against a measurement. RPBE and rev-vdW-DF2 are single points on the r²SCAN+rVV10 structures and lattice, and of those only rev-vdW-DF2 has dispersion. The cell keeps the untreated lattice, so a modified layer can be strained. Energies have no zero-point, thermal or spin–orbit terms, and none is a barrier."], "members": [{"member": "10.5 per nm², or 3/4 for each (1×1) cell of the unreconstructed face", "note": "Bonds cut: 1 Rh–I. It had 4 of its 4 ligands already. Its own record lists a doubt.", "r²SCAN+rVV10": 2.72, "RPBE": 0.58, "rev-vdW-DF2": 2.52}, {"member": "13.9 per nm², or 1 for each (1×1) cell of the unreconstructed face", "note": "Bonds cut: 1 Rh–I. It had 4 of its 4 ligands already. Its own record lists a doubt.", "r²SCAN+rVV10": 2.15, "RPBE": -0.76, "rev-vdW-DF2": 2.03}], "agreement": {"margin": 0.03, "all methods": {"on_each_member's_sign": {"agree": 1, "disagree": 1}, "on_each_pair's_order": {"agree": 1, "disagree": 0}}, "RPBE against r²SCAN+rVV10": {"on_each_member's_sign": {"agree": 1, "disagree": 1}, "on_each_pair's_order": {"agree": 1, "disagree": 0}, "mean_difference": -2.53, "mean_absolute_difference_as_percent_of_the_mean_size": 103.7, "mean_absolute_difference_in_changes_between_members_as_percent_of_their_mean_size": 135.1}, "rev-vdW-DF2 against r²SCAN+rVV10": {"on_each_member's_sign": {"agree": 2, "disagree": 0}, "on_each_pair's_order": {"agree": 1, "disagree": 0}, "mean_difference": -0.16, "mean_absolute_difference_as_percent_of_the_mean_size": 6.6, "mean_absolute_difference_in_changes_between_members_as_percent_of_their_mean_size": 14.0}}}]}